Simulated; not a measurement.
{"formula": "Ag6In2Sn", "space_group": "P-1", "property": "relaxed structure and formation energy", "method": {"name": "r²SCAN", "program": "dft", "known_error": "On alloys and other crystals with few anions or none in our tests, it missed measured formation enthalpies by 0.05 eV per atom and volumes by 1.5% on average. Its competing phases and elements may have used any of our builds. Put on one zero, their energies agreed within 0.13 meV per atom in nine of ten, but about one magnetic run in fifty ended in another state."}, "notes": ["A learned potential took the relaxation's first steps, and DFT finished it. No distortion of lower symmetry was looked for, except any that an order of spins or orbitals brings, so the crystal may be unstable against one.", "The values with spin–orbit coupling rest on a further run, with no atom moved. All the others leave it out.", "The hull is built from a list of measured and predicted phases of these elements, in the same method. Most of those were relaxed by a learned potential and then loosely by DFT, which in a few left the potential's cell as it was.", "In our tests the cohesive energies of 22 transition metals missed by 0.4 eV per atom on average, and a compound carries its elements' errors in proportion.", "The states at the Fermi level are averaged over about 0.1 eV.", "A label such as Ag1 counts that element's sites, in the structure's order.", "The formation energy is relative to fcc Ag, tetragonal In and grey Sn.", "Our list of phases has no other structure of this formula, so none was compared.", "r²SCAN puts grey tin, the reference for Sn, about 0.1 eV per atom too far below white tin, the metal (against the real difference in Mehl et al., arXiv:2010.07168). So a metal's formation energy can be about 0.1 eV too high for each Sn atom, as our fit to measured intermetallics also finds, with a wide scatter. That changes its energy above the hull only where elemental Sn is a competing phase."], "structure": {"cell": {"a": 5.208, "b": 7.822, "c": 9.235, "alpha": 72.54, "beta": 74.52, "gamma": 89.08}, "sites": [["Ag", "2i", 0.0053, 0.0848, 0.332], ["Ag", "2i", 0.1063, 0.8578, 0.1132], ["Ag", "2i", 0.2224, 0.4778, 0.2243], ["Ag", "2i", 0.3271, 0.2433, 0.0029], ["Ag", "2i", 0.3391, 0.419, 0.6631], ["Ag", "2i", 0.4379, 0.1883, 0.4475], ["In", "2i", 0.1019, 0.6983, 0.4495], ["In", "2i", 0.4387, 0.0358, 0.7804], ["Sn", "2i", 0.2348, 0.6375, 0.883]], "relaxed_in": "r²SCAN", "before_relaxation": {"source": "a calculated one from the Alexandria database", "space_group": "P-1", "cell": {"a": 5.268, "b": 7.946, "c": 9.307, "alpha": 72.79, "beta": 73.85, "gamma": 88.12}, "sites": [["Ag", "2i", 0.0048, 0.0831, 0.3329], ["Ag", "2i", 0.1064, 0.857, 0.113], ["Ag", "2i", 0.2227, 0.4798, 0.2243], ["Ag", "2i", 0.324, 0.2453, 0.0038], ["Ag", "2i", 0.3402, 0.4182, 0.6632], ["Ag", "2i", 0.4394, 0.1878, 0.4463], ["In", "2i", 0.1031, 0.6974, 0.4496], ["In", "2i", 0.4398, 0.0357, 0.7816], ["Sn", "2i", 0.2343, 0.6379, 0.8841]]}}, "values": {"formation_energy_eV_per_atom": -0.006, "energy_above_hull_meV_per_atom": 42, "cohesive_energy_eV_per_atom": 2.81, "band_gap_eV": 0.0, "states_at_fermi_level_per_eV_per_atom": 0.25, "unenhanced_sommerfeld_coefficient_mJ_per_K2_per_mol_of_atoms": 0.6, "density_g_per_cm3": 9.58, "volume_Å3_per_atom": 19.17, "magnetic_order": "none", "formation_energy_with_spin_orbit_eV_per_atom": -0.006, "band_gap_with_spin_orbit_eV": 0.0, "states_at_fermi_level_with_spin_orbit_per_eV_per_atom": 0.25, "dimensions_of_bonding": 3, "is_polar": false, "nearest_neighbours_Å": {"Ag–In": 2.92, "Ag–Ag": 2.93, "Ag–Sn": 2.96}, "neighbours": {"Ag1, Ag2, Ag5 and Ag6": "7 Ag at 2.93 to 3.07 Å, 4 In at 2.93 to 3.06 Å and 1 Sn at 2.97 to 3.05 Å [anticuboctahedron]", "Ag3": "2 In at 2.95 and 3.02 Å, 7 Ag at 2.95 to 3.08 Å and 3 Sn (1 at 2.96, 1 at 3.00 and 1 at 3.06 Å) [anticuboctahedron]", "Ag4": "2 In at 2.92 and 2.98 Å, 7 Ag at 2.94 to 3.08 Å and 3 Sn (1 at 3.02, 1 at 3.03 and 1 at 3.07 Å) [anticuboctahedron]", "In1": "10 Ag at 2.93 to 3.04 Å and 2 In at 3.06 and 3.08 Å [anticuboctahedron]", "In2": "10 Ag at 2.92 to 3.06 Å, 1 In at 3.06 Å and 1 Sn at 3.09 Å [anticuboctahedron]", "Sn": "10 Ag at 2.96 to 3.07 Å, 1 In at 3.09 Å and 1 Sn at 3.14 Å [anticuboctahedron]"}, "lowest_mixture_of_other_formulas": [{"formula": "Ag3In", "space_group": "Pmmn", "share_of_atoms": 0.889, "formation_energy_eV_per_atom": -0.054, "structure_is_by_analogy": true}, {"formula": "Sn", "share_of_atoms": 0.111}], "energy_above_that_mixture_meV_per_atom": 42}, "notes_on_the_results": {"notes": ["The relaxed crystal is itself among the listed phases, one from Alexandria.", "No lower state came from starting with parallel spins.", "Its electrons could fill whole bands, but these overlap the next by at least 1.91 eV."]}, "run_times": {"relaxation_and_ground_state": ["The learned potential PET-MAD, first guess at the structure, which DFT may not use (18 atoms): 19 s on 4 vCPUs (AMD EPYC).", "r²SCAN single point, 5 runs (18 atoms): from 14 s (36 k-points, spin-polarised) to 39 s (112 k-points, spin-polarised, light settings) on 16 vCPUs, summing to 2.1 min.", "r²SCAN relaxation, 2 runs (18 atoms): 60 s (112 k-points, 5 steps) and 98 s (300 k-points, 4 steps) on 16 vCPUs (Intel Xeon).", "r²SCAN single point with band energies (18 atoms, 144 k-points, bands at 392 k-points): 2.2 min on 16 vCPUs (Intel Xeon).", "r²SCAN single point with density of states (18 atoms, 72 k-points, 576-point k-mesh for the density of states): 35 s on 16 vCPUs (Intel Xeon).", "r²SCAN+SOC single point with density of states (18 atoms, 72 k-points, 576-point k-mesh for the density of states): 3.8 min on 16 vCPUs (Intel Xeon).", "Together these used 3.0 vCPU-hours."]}}